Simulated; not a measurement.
{"formula": "MnPa6Br15", "space_group": "Im-3m", "property": "relaxed structure and formation energy", "method": {"name": "r²SCAN+U+rVV10 (U = 1.7 eV on Mn)", "program": "dft", "known_error": "On oxides and halides with a U in our tests, it missed measured formation enthalpies by 0.03 eV per atom and volumes by 2% on average."}, "notes": ["A learned potential took the relaxation's first steps, and DFT finished it. No distortion of lower symmetry was looked for, except any that an order of spins or orbitals brings, so the crystal may be unstable against one.", "The values with spin–orbit coupling rest on a further run, with no atom moved and the spins started along c. All the others leave it out. With Pa to Cm we haven't tested the coupling's effect on the formation energy against measurement, and it can differ much between functionals and between programs.", "The hull is built from a list of measured and predicted phases of these elements, in the same method. Most of those were relaxed by a learned potential and then loosely by DFT, which in a few left the potential's cell as it was.", "The energies of the metals with a U, and of O₂, F₂ and Cl₂, each have a shift that is fitted to measured formation enthalpies.", "The states at the Fermi level are averaged over about 0.1 eV.", "A label such as Br1 counts that element's sites, in the structure's order.", "Our list of phases has no other structure of this formula, so none was compared.", "Few compounds of Pa have been made, so a missing competing phase is likelier than usual.", "A partly filled 5f shell has several states in r²SCAN, and a calculation can end in one that is up to 0.1 eV per atom above the lowest, with another gap and another ranking of the magnetic orders. In our tests, r²SCAN's volumes for metals with moments on uranium, plutonium or americium ran from 6% too small to 15% too large.", "Protactinium has no stable isotope, so this crystal is radioactive.", "DFT can miss strong correlation in the 5f bands of protactinium, so the real states at the Fermi level may be quite different.", "r²SCAN+U+rVV10 can choose the wrong magnetic order, or give one to a crystal that really has none."], "caution": "Some of these results are doubtful; see the notes after them.", "structure": {"cell": {"a": 11.243}, "sites": [["Mn", "2a", 0, 0, 0], ["Pa", "12e", 0.2366, 0, 0], ["Br", "6b", 0, 0.5, 0.5], ["Br", "24h", 0, 0.2552, 0.2552]], "relaxed_in": "r²SCAN+U+rVV10 (U = 1.7 eV on Mn)", "before_relaxation": {"source": "a guess, made by putting other elements into another crystal's structure, and relaxing or resizing it with learned potentials", "space_group": "Im-3m", "cell": {"a": 11.42}, "sites": [["Mn", "2a", 0, 0, 0], ["Pa", "12e", 0.236, 0, 0], ["Br", "6b", 0, 0.5, 0.5], ["Br", "24h", 0, 0.2513, 0.2513]]}}, "values": {"formation_energy_eV_per_atom": -1.345, "energy_above_hull_meV_per_atom": 143, "band_gap_eV": 0.0, "states_at_fermi_level_per_eV_per_atom": 0.34, "unenhanced_sommerfeld_coefficient_mJ_per_K2_per_mol_of_atoms": 0.8, "density_g_per_cm3": 6.17, "volume_Å3_per_atom": 32.3, "magnetic_order": "ferrimagnetic", "kind_of_order_is_decided_in_this_method": false, "net_moment_μB_per_formula_unit": 6.0, "formation_energy_with_spin_orbit_eV_per_atom": -1.343, "band_gap_with_spin_orbit_eV": 0.0, "states_at_fermi_level_with_spin_orbit_per_eV_per_atom": 0.54, "dimensions_of_bonding": 3, "is_polar": false, "nearest_neighbours_Å": {"Mn–Pa": 2.66, "Pa–Br": 2.88}, "neighbours": {"Mn": "6 Pa at 2.66 Å [octahedron]", "Pa": "1 Mn at 2.66 Å and 5 Br (4 at 2.88 and 1 at 2.96 Å)", "Br1": "2 Pa at 2.96 Å (180° apart)", "Br2": "2 Pa at 2.88 Å (82° apart)"}, "shortest_distances_of_other_pairs_Å": {"Pa–Pa": 3.76}, "lowest_mixture_of_other_formulas": [{"formula": "PaBr3", "space_group": "Cmcm", "share_of_atoms": 0.909, "formation_energy_eV_per_atom": -1.637, "structure_is_by_analogy": true}, {"formula": "Mn", "share_of_atoms": 0.045}, {"formula": "Pa", "share_of_atoms": 0.045}], "energy_above_that_mixture_meV_per_atom": 143}, "notes_on_the_results": {"notes": ["Through its 5 Br, Pa shares corners with 5 Pa (Pa–Br–Pa 82 to 180°). That count leaves out Mn.", "The formation energy is relative to Mn's fitted energy, tetragonal Pa and solid Br₂.", "The relaxed crystal is itself among the listed phases, one built by analogy with a form of MnTh₆Br₁₅.", "The lowest calculated mixture of competing phases rests on the fitted energy of Mn, with which that metal's compounds are usually off by 0.1 eV for each of its atoms, and seldom by over 0.3. Alloys and other metal-rich compounds of Mn are left out in r²SCAN+U+rVV10, and one of them might lower the mixture.", "The moments on protactinium are the spins alone, without the orbital moment, which opposes the spin and is usually as large or larger. The real moments on protactinium, and their order, may be quite different, and in many such metals they vanish.", "The magnetic order is undecided, since the lowest states are too close to rank with confidence.", "Occupations of the d shells' natural orbitals, out of 1 for each spin, with U = 1.7 eV on Mn: Mn, majority 0.83 × 2, 0.63 × 3 and minority 0.69 × 2, 0.31 × 3.", "The electrons with a U may settle in several states, and this is the lowest that a search found in this cell.", "Spin–orbit coupling's change in the states at the Fermi level is so large that it may come from a sharp peak in the density of states, and is then unreliable.", "The crystal comes out as a metal with its U, which suits insulators: a U favours moments, and an order of charges or orbitals that would open a gap can be missed."]}, "run_times": {"relaxation_and_ground_state": ["The learned potential PET-OMat, first guess at the structure, which DFT may not use (22 atoms): 12 s on 4 vCPUs (AMD EPYC).", "r²SCAN+U+rVV10 single point, 14 runs (22 atoms): from 75 s (2×2×2 k-mesh, spin-polarised, light settings) to 12 min (3×3×3 k-mesh, spin-polarised) on 4 vCPUs (Intel Xeon), summing to 45 min.", "r²SCAN+U+rVV10 single point, 17 runs (spin-polarised): from 47 s to 3.1 min (both of those: 22 atoms, 3×3×3 k-mesh, light settings) on 16 vCPUs (Intel Xeon), summing to 30 min.", "r²SCAN+U+rVV10 search for the lowest filling of the orbitals, 2 runs (22 atoms, 2×2×2 k-mesh, spin-polarised, light settings): 85 s to 6.9 min each on 4 vCPUs (Intel Xeon).", "r²SCAN+U+rVV10 relaxation, 4 runs (22 atoms, spin-polarised): from 3.9 min (3×3×3 k-mesh, 8 steps) to 7.9 min (4×4×4 k-mesh, 7 steps) on 16 vCPUs (Intel Xeon), summing to 26 min.", "r²SCAN+U+rVV10 single point with band energies, 2 runs (22 atoms, 6×6×6 k-mesh, spin-polarised): 2.3 min (bands at 11 k-points) and 3.3 min (bands at 32 k-points) on 16 vCPUs (Intel Xeon).", "r²SCAN+U+rVV10 single point with density of states (22 atoms, 3×3×3 k-mesh, 6×6×6 k-mesh for the density of states, spin-polarised): 75 s on 16 vCPUs (Intel Xeon).", "r²SCAN+U+rVV10+SOC single point with density of states (22 atoms, 3×3×3 k-mesh, 6×6×6 k-mesh for the density of states): 19 min on 16 vCPUs (Intel Xeon).", "Together these used 25 vCPU-hours."]}}